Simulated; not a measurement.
{"fragment": "RuOF", "formula": "RuOF", "covered_by": "Zn*, 14 in the cell, or 13.8 a nm²", "face": "Ru(0001)", "about": "Part of a network of reactions for the thermal atomic layer deposition of Ru on itself. The slab was cut from the crystal at rev-vdW-DF2's lattice (a = 2.711, c = 4.276 Å), and is 6.4 Å thick, with its lowest 50% of atoms held. In rev-vdW-DF2's tests of this slab with Cl, CO and an adatom, a finer k-mesh than the energies' moved an energy of adsorption by up to 0.01 eV (0.5%), a wider cell (where the site was the same) by 0.01 eV (0.6%), and more held layers by 0.07 eV (3.3%), where the percentages are of those energies' mean size.", "method": "Plane-wave PAW DFT in our DFT code. rev-vdW-DF2 made the structures and vibrations, from starts that learned potentials proposed, and r²SCAN+rVV10, optB88-vdW and RPBE are single points on those structures. optB88-vdW is close kin to rev-vdW-DF2, so their agreement shows little. RPBE has no dispersion, so it binds large fragments too weakly, to the slab and to each other. A star marks what is adsorbed. Energies are electronic, with no zero-point energy unless they say so. PET-MAD ran with D3 dispersion. The slab is Ru64, with its lowest 32 atoms held, in a cell of 1.02 nm² by 22.5 Å, with a dipole correction. Its k-mesh is 2×2 shifted for structures and 3×3 shifted for energies, which are extrapolated from a Gaussian smearing of 0.2 eV. Each energy had a search for lower electronic states. rev-vdW-DF2's also tested for a magnet, and the other methods have spin only where it found one. In a bond or a structure the slab's atoms are marked (s) and the layer's (l), and z is from the slab's highest atom under the layer alone. Atoms count as bonded within 1.22 times the sum of their covalent radii plus 0.1 Å, and hollows of different stacking aren't told apart. Wavenumbers are with the slab held still, so by the reduced mass the stretch of a bond to one of its atoms is too low, by up to about half where that atom is much the lighter. The layer is held still too, so the stretch of a heavy atom's bond to one of its light atoms can be several times too low. The layer serves as the surface. Its atoms stay near their places in the lowest arrangement found in which all touch the slab, and none of the slab's moves by over about 1.8 Å. Each energy is taken against that layer alone. Whatever the equation names is added to the whole layer. Whether such a layer would form, or last at a process's temperature, isn't tested here.", "the_layer_alone_in_rev-vdW-DF2": {"copies_by_their_bonds": {"Zn to 3 Ru": 14}, "contacts_of_bonding_length_between_copies": {"Zn–Zn": 37}}, "known_errors": ["Against 9 binding energies of H, O and small molecules on Ru, Rh and Ir, derived from measurements, the mean absolute error was 0.33 eV (29% of the mean size) in rev-vdW-DF2, 0.49 (43%) in r²SCAN+rVV10, 0.33 (29%) in optB88-vdW and 0.29 (25%) in RPBE. In rev-vdW-DF2, all of them were too strong. RPBE's error is mostly that of NH₃ and two alkanes, which it binds too weakly or not at all. In rev-vdW-DF2, 7 differences between them of over 0.2 eV (0.61 on average) were 25% off, and 100% had the right sign. So rev-vdW-DF2 missed our pass mark (0.2 eV and 25%, with differences under 50% off and 85% right in sign). Trends between faces are barely tested. No measured case had a halogen, a precursor or a large ligand, or was on Mo or a compound.", "In all 26 whole reactions that were checked against tabulated enthalpies (of metal halides, carbonyls and RuO₄), all four methods put the way from the gaseous precursor to the film too far uphill, by a mean 1.6 to 1.9 eV a molecule (47% to 57% of the mean size). Their spread doesn't show this error, and how it's shared among the steps is unknown.", "That check is of clean faces. Among spectators only two values were checked, water's binding among O on Ru and CO's barrier to burning among O on Rh (with 0.44 of a layer, against the measured 0.5), and the mean absolute error was 0.18 eV (20% of the mean size) in rev-vdW-DF2, 0.33 (37%) in r²SCAN+rVV10, 0.18 (21%) in optB88-vdW and 0.27 (30%) in RPBE. These are too few for a pass.", "A lower arrangement may exist. A fragment that is no step's reactant has seldom had such a start.", "Of 161 random states and tops on covered faces, a search twice as long from another seed found one lower by over 0.1 eV for 29 (18%), by 1.12 eV at most, and only a higher one for 25. It found one for 1 of the 2 that had none.", "In 14 random cases with no spin in the narrower cells, VASP's r²SCAN+rVV10 gave the saddles' heights over their two ends within 0.008 eV of this program's on average (1.0% of their mean size), and 0.04 eV at worst."], "search": "The learned potential PET-MAD relaxed 112 starts, and then 64 changes to the lowest. Another learned potential relaxed the lowest again, with more starts. DFT relaxed 3 of the proposed structures.", "reaction": "RuOF(g) → RuOF*", "its_energy_eV": {"covered": {"rev-vdW-DF2": -5.69, "r²SCAN+rVV10": -6.41, "optB88-vdW": -5.6, "RPBE": -4.39, "range": "2.02 eV, 37% of their mean size (0.81 eV without RPBE)", "signs": "agree"}, "clean": {"rev-vdW-DF2": -4.97, "r²SCAN+rVV10": -5.29, "optB88-vdW": -4.9, "RPBE": -3.94}}, "rise_from_the_clean_face_eV": {"rev-vdW-DF2": -0.72, "r²SCAN+rVV10": -1.12, "optB88-vdW": -0.7, "RPBE": -0.45, "range": "0.67 eV, 90% of their mean size (0.42 eV without RPBE)", "signs": "agree"}, "in_rev-vdW-DF2": {"bonded": "Ru to 3 Ru and 5 Zn; F to 1 Zn; O to 2 Zn", "bonded_on_the_clean_face": "Ru to 3 Ru; O to 1 Ru", "bonds_to_the_slab_Å": {"Ru1–Ru(s)": [2.59, 2.59, 2.77], "Ru1–Zn(l)": [2.59, 2.68, 2.69, 2.9, 2.91], "F2–Zn(l)": [1.97], "O3–Zn(l)": [1.97, 1.98]}, "own_bonds_Å": {"Ru1–F2": 2.16, "Ru1–O3": 1.95}, "bader_charge_e": -1.28, "bader_charges_e": {"Ru1": 0.37, "F2": -0.68, "O3": -0.97}, "work_function_eV": {"the_layer_alone": 4.68, "with_it": 5.12}, "wavenumbers_cm-1": "83 110 143 158 234 353 361 388 497", "structure_Å": "Ru1 0.00 0.00 2.14; F2 1.40 -0.68 3.65; O3 -1.37 -0.89 3.21; Ru(s) -1.47 -0.90 -0.02; Ru(s) -0.16 1.42 -0.02; Ru(s) 1.16 -0.94 0.02; Zn(l) -2.89 -0.10 2.22; Zn(l) -1.49 2.25 2.16; Zn(l) 1.22 2.29 2.19; Zn(l) 2.67 -0.21 2.22; Zn(l) -1.35 -2.57 2.20"}, "notes": ["Each method takes the free molecule at its own lowest spin, with 1 unpaired electron in rev-vdW-DF2, but 3 in r²SCAN+rVV10. On the surface they all began from rev-vdW-DF2's spin, so one that favours another may bind it too weakly, by up to several tenths of an eV."], "run_times": ["a search for a fragment's layers with the learned potential PET-MAD (82 atoms): 614 s on 16 vCPUs (AMD EPYC).", "anneals by molecular dynamics, and relaxations with a learned potential, and not DFT (78 atoms): 116 s on one shared H100.", "relaxations with a learned potential, and not DFT, 2 runs (78 to 81 atoms): 1 to 22 s each on one shared H100.", "rev-vdW-DF2 relaxation of a slab in our DFT code, 7 runs (78 to 81 atoms): 27 to 304 s each on 16 vCPUs (AMD EPYC, Intel Xeon).", "rev-vdW-DF2 single point on a slab in our DFT code, with a search for lower electronic states, 3 runs (78 to 81 atoms): 22 to 279 s each on 16 vCPUs (AMD EPYC).", "a search for a fragment's poses with the learned potential PET-MAD (81 atoms): 604 s on 16 vCPUs (Intel Xeon).", "r²SCAN+rVV10 single point on a slab in our DFT code, with a search for lower electronic states, 2 runs (78 to 81 atoms): 143 to 174 s each on 16 vCPUs (AMD EPYC).", "optB88-vdW single point on a slab in our DFT code, with a search for lower electronic states, 2 runs (78 to 81 atoms): 38 to 73 s each on 16 vCPUs (AMD EPYC).", "RPBE single point on a slab in our DFT code, with a search for lower electronic states, 2 runs (78 to 81 atoms): 28 to 35 s each on 16 vCPUs (AMD EPYC).", "rev-vdW-DF2 force constants of an adsorbate by finite differences in our DFT code (81 atoms): 515 s on 16 vCPUs (Intel Xeon)."]}